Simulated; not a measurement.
{"step": "O2* → 2 O*", "covered_by": "O*, 18 in the cell, or 16.9 a nm²", "face": "Rh(211)", "about": "Part of a network of reactions for the thermal atomic layer deposition of Rh on itself. The slab was cut from the crystal at rev-vdW-DF2's lattice (a = 3.811 Å), and is 8.4 Å thick, with its lowest 50% of atoms held. It has (111) terraces three atoms wide, between (100) steps. In rev-vdW-DF2's tests of this slab with Cl, CO and an adatom, a finer k-mesh than the energies' moved an energy of adsorption by up to 0.02 eV (1.3%), a wider cell (where the site was the same) by 0.006 eV (0.4%), and more held layers by 0.03 eV (1.7%), where the percentages are of those energies' mean size. The clean slab has no moment in rev-vdW-DF2, but r²SCAN+rVV10 has a magnetic state that is 2 meV an atom lower, which isn't used.", "method": "Plane-wave PAW DFT in our DFT code. rev-vdW-DF2 made the structures and vibrations, from starts that learned potentials proposed, and r²SCAN+rVV10, optB88-vdW and RPBE are single points on those structures. optB88-vdW is close kin to rev-vdW-DF2, so their agreement shows little. RPBE has no dispersion, so it binds large fragments too weakly, to the slab and to each other. A star marks what is adsorbed. Energies are electronic, with no zero-point energy unless they say so. PET-MAD ran with D3 dispersion. The slab is Rh72, with its lowest 36 atoms held, in a cell of 1.07 nm² by 25 Å, with a dipole correction. Its k-mesh is 2×2 shifted for structures and 3×3 for energies, which are extrapolated from a Gaussian smearing of 0.2 eV. Each energy had a search for lower electronic states. rev-vdW-DF2's also tested for a magnet, and the other methods have spin only where it found one. In a bond or a structure the slab's atoms are marked (s) and the layer's (l), and z is from the slab's highest atom under the layer alone. Atoms count as bonded within 1.22 times the sum of their covalent radii plus 0.1 Å, and hollows of different stacking aren't told apart. Wavenumbers are with the slab held still, so by the reduced mass the stretch of a bond to one of its atoms is too low, by up to about half where that atom is much the lighter. The layer is held still too, so the stretch of a heavy atom's bond to one of its light atoms can be several times too low. The layer's copies are spectators, and whatever the equation names is added to them. Every structure has that same count, which stay whole on the slab but are arranged anew, and its energy is taken against the layer alone, as its own search arranged it, which needn't be the lowest way. What is added can squeeze the spectators into the rest of a small cell, which can cost more than on a wide face at this coverage. Only a metal atom that is added, bare or in a complex, may bond to spectators, and not if one of its ligands is their like. Any other bond to one counts as another species, and so as another step. Whether such a layer would form, or last at a process's temperature, isn't tested here. Each reactant and product is at its lowest found, in a cell of its own with the whole layer. But O2* was sought by landing the free molecule, so a lower form may lie behind a barrier. A path may pass through such a form, and the values still count from the given one.", "the_layer_alone_in_rev-vdW-DF2": {"copies_by_their_bonds": {"O to 4 Rh": 6, "O to 3 Rh": 6, "O to 2 Rh": 6}, "copies_under_a_slab_atom": 5, "it_rebuilds_the_face": "It moves atoms of the slab by up to about 1.6 Å."}, "search": "The learned potential PET-MAD began 18 scans and 40 guesses with the bonds half made, tried tops in 112 further arrangements of the spectators, and refined the lowest. DFT tried 2 of its lowest paths, and a lower one may exist. Moves between sites, of the spectators too, are taken to be faster than the step.", "known_errors": ["Against 15 barriers of small molecules on Ru, Rh, Ir and NiAl, derived from measurements (three are those of functionals that match molecular beams, one of them RPBE), the mean absolute error was 0.41 eV (46% of the mean size) in rev-vdW-DF2, 0.50 (55%) in r²SCAN+rVV10, 0.35 (39%) in optB88-vdW and 0.16 (18%) in RPBE. On average rev-vdW-DF2 put the 7 from the gas 0.56 eV (77%) too low, the 5 splittings on the surface 0.29 eV (31%) too low and the 3 recombinations 0.28 eV (22%) too high. In rev-vdW-DF2, 29 differences between them of over 0.2 eV (0.87 on average) were 58% off, and 86% had the right sign. So rev-vdW-DF2 missed our pass mark (0.2 eV and 25%, with differences under 50% off and 85% right in sign). RPBE met it. Trends between faces are barely tested. No measured case had a halogen, a precursor or a large ligand, or was on Mo or a silicide.", "That check is of clean faces. Among spectators only two values were checked, water's binding among O on Ru and CO's barrier to burning among O on Rh (with 0.44 of a layer, against the measured 0.5), and the mean absolute error was 0.18 eV (20% of the mean size) in rev-vdW-DF2, 0.33 (37%) in r²SCAN+rVV10, 0.18 (21%) in optB88-vdW and 0.27 (30%) in RPBE. These are too few for a pass.", "A lower arrangement may exist. A fragment that is no step's reactant has seldom had such a start.", "Of 161 random states and tops on covered faces, a search twice as long from another seed found one lower by over 0.1 eV for 29 (18%), by 1.12 eV at most, and only a higher one for 25. It found one for 1 of the 2 that had none.", "In 14 random cases with no spin in the narrower cells, VASP's r²SCAN+rVV10 gave the saddles' heights over their two ends within 0.008 eV of this program's on average (1.0% of their mean size), and 0.04 eV at worst."], "outcome": "The top is a saddle that was converged on DFT's forces, with a negative curvature along its mode. DFT relaxations from its two sides gave the structures before and after it. Those could stop at 0.05 eV/Å, so either may be a shelf and no true minimum.", "top_above_the_reactants_eV": {"covered": {"rev-vdW-DF2": 0.48, "r²SCAN+rVV10": 0.63, "optB88-vdW": 0.27, "RPBE": 0.3, "range": "0.36 eV, 86% of their mean size (0.36 eV without RPBE)"}, "clean": {"rev-vdW-DF2": 0.23, "r²SCAN+rVV10": 0.33, "optB88-vdW": 0.2, "RPBE": 0.22}}, "top_above_the_free_molecule_eV": {"covered": {"r²SCAN+rVV10": -1.64, "optB88-vdW": -1.6, "RPBE": 0.35, "signs": "differ, but only by RPBE's"}, "clean": {"rev-vdW-DF2": -1.99, "r²SCAN+rVV10": -1.82, "optB88-vdW": -2.04, "RPBE": -1.42}}, "top_above_the_products_eV": {"covered": {"rev-vdW-DF2": 2.68, "r²SCAN+rVV10": 3.17, "optB88-vdW": 3.07, "RPBE": 2.14, "range": "1.03 eV, 37% of their mean size (0.49 eV without RPBE)"}, "clean": {"rev-vdW-DF2": 2.68, "r²SCAN+rVV10": 2.93, "optB88-vdW": 2.66, "RPBE": 2.56}}, "reaction_energy_eV": {"covered": {"r²SCAN+rVV10": -2.54, "optB88-vdW": -2.8, "RPBE": -1.84, "signs": "agree"}, "clean": {"rev-vdW-DF2": -2.45, "r²SCAN+rVV10": -2.6, "optB88-vdW": -2.46, "RPBE": -2.34}}, "rise_of_the_top_from_the_clean_face_eV": {"r²SCAN+rVV10": 0.17, "optB88-vdW": 0.44, "RPBE": 1.77, "signs": "agree"}, "rates": {"about": "By transition-state theory, at kT/h over the highest in free energy of the top and the two sides, with no tunnelling, diffusion or count of equivalent paths. Where two fragments meet, a constant is per site, and is to be multiplied by both coverages. The adsorbate's atoms vibrate harmonically on a rigid slab, with imaginary modes and those under 50 cm⁻¹ raised to that, which understates the entropy of what is loosely bound. They leave out the layer's own vibrations and the entropy of its arrangements.", "°C": [200, 300, 400], "forward": {"rev-vdW-DF2_zero_point_change_to_the_top_eV": -0.06, "rev-vdW-DF2_prefactor_over_the_top_at_300_°C_per_s": "1.1e+13", "log10_rate_constant_per_s": {"rev-vdW-DF2": [8.6, 9.4, 10.0], "r²SCAN+rVV10": [7.0, 8.1, 8.9], "optB88-vdW": [10.8, 11.2, 11.6], "RPBE": [10.5, 11.0, 11.3], "range": [3.8, 3.1, 2.7], "range_without_RPBE": [3.8, 3.1, 2.7]}}, "backward": {"rev-vdW-DF2_zero_point_change_to_the_top_eV": -0.04, "rev-vdW-DF2_prefactor_over_the_top_at_300_°C_per_s": "9.6e+12", "log10_rate_constant_per_s": {"rev-vdW-DF2": [-15.1, -10.2, -6.7], "r²SCAN+rVV10": [-20.4, -14.5, -10.4], "optB88-vdW": [-19.3, -13.6, -9.6], "RPBE": [-9.3, -5.4, -2.6], "range": [11.1, 9.1, 7.8], "range_without_RPBE": [5.3, 4.3, 3.7]}}, "from_the_gas": {"about": "Of an ideal gas that is trapped at every collision, and then either leaves or takes this step, on 15 sites a nm². It assumes a free way to where the path begins, which may be a ready hole in the layer, so the real chance may be orders of magnitude lower.", "collisions_per_site_and_s_at_10_Pa": [14000.0, 13000.0, 12000.0], "log10_chance_per_collision_if_the_way_in_is_free": {"rev-vdW-DF2": [0.0, 0.0, 0.0], "r²SCAN+rVV10": [0.0, 0.0, 0.0], "optB88-vdW": [0.0, 0.0, 0.0], "RPBE": [-7.7, -7.0, -6.4], "range": [7.7, 7.0, 6.4], "range_without_RPBE": [0.0, 0.0, 0.0]}}}, "in_rev-vdW-DF2": {"apart": {"O2*": "O to 1 Rh (×2)", "O*": "O to 2 Rh"}, "along_the_path": {"before": {"eV_against_the_top_on_the_structures_mesh": -0.49, "parting_O1–O2_Å": 1.41, "bonded": "O to 2 Rh (×2)"}, "top": {"eV_against_the_top_on_the_structures_mesh": 0.0, "parting_O1–O2_Å": 1.75, "bonded": "O to 2 Rh (×2)"}, "after": {"eV_against_the_top_on_the_structures_mesh": -1.61, "parting_O1–O2_Å": 2.46, "bonded": "O to 3 Rh; O to 2 Rh"}}, "at_the_top": {"bonds_to_the_slab_Å": {"O1–Rh(s)": [1.98, 2.36], "O2–Rh(s)": [1.93, 2.12]}, "bader_charge_e": -0.96, "bader_charges_e": {"O1": -0.52, "O2": -0.44}, "work_function_eV": {"the_layer_alone": 6.99, "with_it": 6.7}, "moment_of_the_cell_μB": 0.69, "wavenumbers_cm-1": "475i 156 210 355 463 517", "to_the_nearest_spectators_Å": ["O1–O(l) 2.58", "O1–O(l) 2.81", "O2–O(l) 2.90"], "structure_Å": "O1 0.00 0.00 -0.74; O2 -0.67 -0.93 0.57; Rh(s) -2.25 -0.68 -0.50; Rh(s) 0.45 -1.92 -0.93; O(l) -1.33 -1.92 -1.83; O(l) 1.79 1.37 -2.43; O(l) -3.16 0.57 0.61"}}, "doubts": ["The barrier to getting through the layer from the gas has no estimate here, and may be what limits this step.", "Some of these results are doubtful; see the notes after them."], "notes_on_the_results": {"doubts": ["O2*, with the layer, moves an atom of the slab by about 1.9 Å, so it doesn't simply lie on the face as that was cut.", "O2* has a moment, but r²SCAN+rVV10 would make the whole slab a magnet. So that method ran without spin, and its energy includes rev-vdW-DF2's change with spin, of -0.02 eV.", "In rev-vdW-DF2 1 of 4 starts of O2* on the clean face didn't stay as they were. The lowest of those became 2 O*, 1.84 eV below the given state, which may be short-lived.", "On PET-MAD 7 of 40 starts of O2* on the clean face broke up, so it may split as it lands. Its state is only the lowest that stayed whole.", "O*, with the layer, moves an atom of the slab by about 2.2 Å, so it doesn't simply lie on the face as that was cut.", "In rev-vdW-DF2 1 of 6 starts of O* didn't stay as they were. The lowest of those moved an atom of the surface by 2.4 Å, 0.59 eV above the given state.", "The top, with the layer, moves an atom of the slab by about 2.18 Å, so it doesn't simply lie on the face as that was cut.", "The top has a moment, but r²SCAN+rVV10 would make the whole slab a magnet. So that method ran without spin, and its energy includes rev-vdW-DF2's change with spin, of -0.03 eV.", "The layer itself may not last. In rev-vdW-DF2 a structure of it in which one of the slab's atoms left its site lay 0.18 eV lower, and was set aside."]}, "run_times": ["a search for a fragment's layers with the learned potential PET-MAD (97 atoms): 5,657 s on 16 vCPUs (AMD EPYC).", "anneals by molecular dynamics, and relaxations with a learned potential, and not DFT (90 atoms): 47 s on one shared H100.", "relaxations with a learned potential, and not DFT (90 atoms): 2 s on one shared H100.", "rev-vdW-DF2 relaxation of a slab in our DFT code, 5 runs (90 atoms): 143 to 613 s each on 16 vCPUs (AMD EPYC, Intel Xeon).", "rev-vdW-DF2 single point on a slab in our DFT code, with a search for lower electronic states, 4 runs (90 to 92 atoms): 31 to 696 s each on 16 vCPUs (AMD EPYC, Intel Xeon).", "a search for a fragment's poses with the learned potential PET-MAD (74 atoms): 314 s on 16 vCPUs (Intel Xeon).", "a search for a step's saddles with the learned potential PET-MAD, 2 runs (74 to 92 atoms): 422 to 2,911 s each on 16 vCPUs (AMD EPYC).", "a search for a fragment's poses among spectators with the learned potential PET-MAD (92 atoms): 741 s on 16 vCPUs (Intel Xeon).", "rev-vdW-DF2 search for a saddle and its ends in our DFT code, with the learned potential PET-MAD choosing the steps (92 atoms): 4,873 s on 16 vCPUs (Intel Xeon).", "r²SCAN+rVV10 single point on a slab in our DFT code, with a search for lower electronic states, 2 runs (90 to 92 atoms): 362 to 822 s each on 16 vCPUs (AMD EPYC, Intel Xeon).", "optB88-vdW single point on a slab in our DFT code, with a search for lower electronic states, 2 runs (90 to 92 atoms): 74 to 358 s each on 16 vCPUs (AMD EPYC).", "RPBE single point on a slab in our DFT code, with a search for lower electronic states, 2 runs (90 to 92 atoms): 51 to 292 s each on 16 vCPUs (AMD EPYC).", "rev-vdW-DF2 force constants of an adsorbate by finite differences in our DFT code (92 atoms): 457 s on 16 vCPUs (Intel Xeon)."]}